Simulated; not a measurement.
{"subject": "Segregation of Sn to the coincidence interface of Ir(111) with β-Si3N4(0001)", "series": ["Guests at the coincidence interface of Ir(111) with β-Si3N4(0001), in which the guest changes", "Sn at the interfaces of Ir (fcc), in which the other material or the faces that meet changes"], "method": "Plane-wave PAW r²SCAN, at a cutoff of 570 eV, with no spin–orbit coupling, zero-point energy or entropy. The periodic cell has 293 sites and one guest for every 1.60 nm² of the interface, 13.6 Å from its images. Its size is fixed, and its second interface, whose atoms are held, is 10.9 Å away across the Ir. The learned potential PET-MAD proposed forms at the interface from 65 starts. r²SCAN relaxed 7 of those forms, mostly the likeliest to be lowest. The perfect crystal, in a cell of 108 sites, was searched likewise. The starts had the guest both on sites and in holes, and an atom that it replaces goes to the perfect crystal. A guest beside a vacancy wasn't tried, and a large one may lie lower there. Nor was it tried on the sites of the Si3N4 or inside that, where it may lie lower. Relaxations ran to 0.015 eV/Å, looser than the program's default, on 2 k-points with a Gaussian smearing of 0.25 eV. Each energy is a single point on 16 k-points, at a smearing of 0.15 eV, with a search for lower electronic states, extrapolated to no smearing. In those the program solves a few k-points and interpolates to the rest, which isn't its default, and the search's trials take a coarser mesh. The other cells' meshes are about as dense. The other methods are such single points on r²SCAN's lowest structures, scaled to their own volume of Ir: PBEsol (480 eV, lengths × 0.9959) and RPBE (480 eV, lengths × 1.011). Neighbours are an element's atoms up to 1.25 times as far as its nearest. A segregation energy is a form's energy less that of the guest's lowest form in the perfect crystal, so a negative one means that the interface binds it. Whether the guest would dissolve or precipitate isn't tested.", "known_errors": "In our tests on 6 cases at interfaces, twice the area moved the lowest segregation energy by 0.04 eV on average (8% of the mean size, and at most 0.11 eV), and the change in the work of separation by 0.07 eV on average (8% of the mean size, and at most 0.18 eV). Harder searches on other potentials found a form over 0.05 eV lower, in the bulk or at the interface, in none of 20 random cases, and on the faces in 4 of 20. None of those tests had a compound wire or SiO2. ", "lab_check": "Too few measurements could be compared to pass or fail our segregation energies at interfaces. Against the only one, a loosely measured enthalpy at Al's interface with Al₂O₃, r²SCAN bound the guest too weakly, by 57% of the measured size.", "clean_interface": {"method": "r²SCAN", "surface_cells_of_wire_and_partner": [25, 3], "angle_between_their_shortest_lattice_vectors_deg": 30.0, "wire_strain_percent": 0, "partner_principal_strains_percent": [3.2, 3.2], "wire_thickness_A": 10.9, "partner_thickness_A": 12.0, "wire_atoms_in_a_full_layer": 25, "wire_atoms_added_at_the_interface": 0, "wires_outer_layers": [{"atoms": 25, "spacing_from_the_partners_first_layer_A": 2.03}], "pairs_across_the_interface": {"Ir-N": {"shortest_A": 2.04, "within_2.54_A": {"pairs_per_nm2": 9.4, "mean_A": 2.15}}, "Ir-Si": {"shortest_A": 2.26, "within_3.02_A": {"pairs_per_nm2": 13.7, "mean_A": 2.55}}}, "work_of_separation_J_m2": 2.36, "work_of_parting_one_layer_within_the_wire_J_m2": 4.24, "found_by": "learned potentials' searches over translations and the number of the wire's atoms, with the lowest forms relaxed in r²SCAN. The orientation and termination were chosen, and the interface was kept sharp."}, "in_the_perfect_crystal": [{"form": "in place of Ir", "r²SCAN": {"site_without_the_guest": {"neighbours": "12 Ir at a mean 2.72 Å", "Voronoi_volume_A3": 14.2}, "guest_to_neighbours_A": {"Ir": [2.76, 2.76, 2.76, 2.76, 2.76, 2.76, 2.76, 2.76, 2.76, 2.76, 2.76, 2.76]}, "guest_Voronoi_volume_A3": 14.9, "largest_move_of_the_host_A": 0.04, "guest_Bader_charge_e": 1.2}}], "at_the_interface": [{"form": "in place of Ir, 1.1 Å from the plane", "such_places_per_nm2": 0.62, "r²SCAN": {"site_without_the_guest": {"neighbours": "9 Ir at a mean 2.69 Å and 4 N at a mean 3.49 Å", "Voronoi_volume_A3": 16.5}, "guest_to_neighbours_A": {"Ir": [2.64, 2.65, 2.78, 2.79, 2.8, 2.87, 2.9, 2.91, 2.92], "N": [2.96, 3.19, 3.43, 3.69], "Si": [3.54, 3.61, 3.69, 4.01, 4.05, 4.12, 4.17]}, "guest_Voronoi_volume_A3": 17.5, "largest_move_of_the_host_A": 0.08, "guest_Bader_charge_e": 1.03, "segregation_energy_eV": -1.58}}, {"form": "in place of Ir, 0.9 Å from the plane", "such_places_per_nm2": 0.62, "r²SCAN": {"site_without_the_guest": {"neighbours": "1 N at a mean 2.13 Å and 9 Ir at a mean 2.76 Å", "Voronoi_volume_A3": 15.1}, "guest_off_that_site_A": 0.31, "guest_to_neighbours_A": {"N": [2.11], "Ir": [2.69, 2.73, 2.79, 2.81, 2.81, 2.86, 3.06, 3.16, 3.21]}, "guest_Voronoi_volume_A3": 16.5, "largest_move_of_the_host_A": 0.21, "guest_Bader_charge_e": 1.29, "segregation_energy_eV": -1.57}}, {"form": "in place of Ir, 0.9 Å from the plane", "such_places_per_nm2": 0.62, "r²SCAN": {"site_without_the_guest": {"neighbours": "1 N at a mean 2.37 Å and 9 Ir at a mean 2.74 Å", "Voronoi_volume_A3": 15.5}, "guest_off_that_site_A": 0.31, "guest_to_neighbours_A": {"N": [2.34], "Ir": [2.69, 2.69, 2.78, 2.82, 2.82, 2.93, 3.03, 3.03, 3.06]}, "guest_Voronoi_volume_A3": 16.8, "largest_move_of_the_host_A": 0.16, "guest_Bader_charge_e": 1.18, "segregation_energy_eV": -1.52}}, {"form": "in place of Ir, 1.1 Å from the plane", "such_places_per_nm2": 0.62, "r²SCAN": {"site_without_the_guest": {"neighbours": "9 Ir at a mean 2.69 Å, 4 N at a mean 3.37 Å and 5 Si at a mean 3.89 Å", "Voronoi_volume_A3": 16.2}, "guest_to_neighbours_A": {"Ir": [2.62, 2.63, 2.78, 2.8, 2.8, 2.8, 2.84, 2.88, 2.88], "N": [3.05, 3.23, 3.27, 3.48], "Si": [3.41, 3.56, 3.7, 4.01, 4.13]}, "guest_Voronoi_volume_A3": 17.0, "largest_move_of_the_host_A": 0.07, "guest_Bader_charge_e": 1.05, "segregation_energy_eV": -1.4}}, {"form": "in place of Ir, 1.1 Å from the plane (the roomiest site)", "such_places_per_nm2": 0.62, "r²SCAN": {"site_without_the_guest": {"neighbours": "9 Ir at a mean 2.67 Å, 3 N at a mean 3.32 Å and 2 Si at a mean 3.48 Å", "Voronoi_volume_A3": 16.7}, "guest_to_neighbours_A": {"Ir": [2.63, 2.65, 2.72, 2.73, 2.82, 2.84, 2.86, 2.89, 2.92], "N": [2.97, 3.33, 3.33], "Si": [3.28, 3.45]}, "guest_Voronoi_volume_A3": 17.9, "largest_move_of_the_host_A": 0.12, "guest_Bader_charge_e": 1.05, "segregation_energy_eV": -1.39}}, {"form": "in place of Ir, 0.9 Å from the plane", "such_places_per_nm2": 0.62, "r²SCAN": {"site_without_the_guest": {"neighbours": "1 N at a mean 2.12 Å and 9 Ir at a mean 2.76 Å", "Voronoi_volume_A3": 14.6}, "guest_to_neighbours_A": {"N": [2.11], "Ir": [2.71, 2.71, 2.73, 2.8, 2.85, 2.87, 3.01, 3.05, 3.05]}, "guest_Voronoi_volume_A3": 15.9, "largest_move_of_the_host_A": 0.18, "guest_Bader_charge_e": 1.31, "segregation_energy_eV": -1.13}}, {"form": "in place of Ir, 1.3 Å from the plane (the tightest site)", "such_places_per_nm2": 0.62, "r²SCAN": {"site_without_the_guest": {"neighbours": "1 Si at a mean 2.26 Å, 9 Ir at a mean 2.67 Å and 2 N at a mean 2.92 Å", "Voronoi_volume_A3": 13.4}, "guest_to_neighbours_A": {"Si": [2.46], "Ir": [2.59, 2.63, 2.68, 2.7, 2.7, 2.72, 2.76, 2.85, 2.89], "N": [2.86, 2.93]}, "guest_Voronoi_volume_A3": 14.4, "largest_move_of_the_host_A": 0.19, "guest_Bader_charge_e": 0.87, "segregation_energy_eV": 0.83}}], "lowest_form": {"segregation_energy_eV": {"r²SCAN": -1.58, "PBEsol": -1.69, "RPBE": -1.5}, "agreement": "The methods agree on the sign. In r²SCAN, PBEsol and RPBE the interface binds the guest. They span 0.19 eV, or 11% of the largest."}, "cohesion": {"method": "The cell is parted between its two materials by 13 Å of vacuum, with a dipole correction, and relaxed. The change in the work of separation is the guest's energy on the faces less that in its lowest form at the interface (Rice and Wang's measure), so a positive one strengthens it and a negative one embrittles it. This is ideal brittle parting, with no plasticity, and it matters only as far as the guest gathers there. r²SCAN relaxed 6 of the potential's forms on the faces. The two materials stay joined at the cell's second interface.", "lab_check": "This sort missed its lab check, of the sign of a guest's effect on adhesion. With the guest in the lowest form that counted on either face, r²SCAN (in some cases r²SCAN+rVV10) had the right sign in 12 of 13 cases where it lowers a measured adhesion, and in 6 of 11 where it raises one (3 of 11 before we found values on oxides' faces unsound, and stopped counting them). With the guest kept on the wire's face those were 9 of 13 and 9 of 11. Most of the measurements are loose, and a bare face can be far more reactive than a real one.", "doubts": ["Some of these results are doubtful; see the notes after them."], "with_the_guest_on_the_face_of_the_wire": {"form": "in place of Ir, 0.5 Å beyond the outermost plane of the face of Ir", "r²SCAN": {"site_without_the_guest": {"neighbours": "9 Ir at a mean 2.70 Å"}, "guest_off_that_site_A": 0.47, "guest_to_neighbours_A": {"Ir": [2.82, 2.82, 2.82, 2.82, 2.82, 2.82, 3.05, 3.06, 3.07]}, "largest_move_of_the_host_A": 0.07, "guest_Bader_charge_e": 0.82, "change_in_work_function_eV": -0.12, "segregation_energy_eV": -2.18}, "change_in_work_of_separation_eV_per_guest": {"r²SCAN": -0.6, "PBEsol": -0.57, "RPBE": -0.57}, "at_this_coverage": {"r²SCAN": {"J_m2": -0.06, "percent_of_the_clean_work": -2.5}}, "agreement": "The methods agree on the sign. In r²SCAN, PBEsol and RPBE it lowers the work of separation of the interface. They span 0.03 eV, or 5% of the largest."}, "with_the_guest_on_the_face_of_the_other_material": {"form": "added, 1.2 Å beyond the outermost plane of the face of Si3N4", "r²SCAN": {"guest_to_neighbours_A": {"N": [2.45, 2.54], "Si": [2.7, 3.09]}, "largest_move_of_the_host_A": 0.43, "guest_Bader_charge_e": 0.84, "change_in_work_function_eV": -0.25, "segregation_energy_eV": -0.93}, "change_in_work_of_separation_eV_per_guest": {"r²SCAN": 0.65, "PBEsol": 0.63, "RPBE": 0.43}, "at_this_coverage": {"r²SCAN": {"J_m2": 0.07, "percent_of_the_clean_work": 2.8}}, "agreement": "The methods agree on the sign. In r²SCAN, PBEsol and RPBE it raises the work of this parting, which isn't the easiest. They span 0.22 eV, or 34% of the largest."}, "notes_on_the_results": {"doubts": ["So its faces are metastable, and the value of a guest that disturbs them is unsure by up to about 0.8 eV.", "The bare Si3N4 is rough and soft. "]}}, "structure": {"about": "The lowest form at the interface, relaxed in r²SCAN, in Å, from the guest outwards. The interface is normal to z.", "cell": [[13.593, 0.0, 0.0], [-6.797, 11.772, 0.0], [-0.662, -0.207, 22.904]], "atoms": "Sn 0.00 0.00 0.00; Ir 1.35 2.27 -0.14; Ir -1.33 -2.29 -0.12; Ir -2.77 -0.04 -0.22; Ir 2.79 -0.07 -0.18; Ir -1.52 2.35 -0.02; Ir 0.01 -1.57 -2.40; Ir 1.52 -2.46 -0.22; Ir -1.38 0.82 -2.42; Ir 1.35 0.81 -2.46; N -0.79 -2.11 1.92; N -0.26 0.57 3.13; N 1.80 2.08 2.05; Si -1.01 -1.05 3.23; Si 2.73 -1.51 1.82; N -2.32 2.12 1.92; Si 1.46 0.86 3.28; Ir -0.05 3.15 -2.27; Ir -2.72 -1.57 -2.36; Ir 2.72 -1.54 -2.43; Si 0.13 -3.55 1.84; N 2.25 -0.70 3.27; Si -1.31 2.01 3.26; N 1.86 -3.14 1.88; Si 0.77 3.57 1.90; Si -3.64 -0.75 1.89; N -2.70 -0.70 3.35; Ir -0.01 -4.64 -0.27; Ir -0.15 4.67 0.06; Ir 4.06 2.35 -0.23; N -0.22 3.41 3.30; Ir -1.38 -3.88 -2.39; Ir -4.15 -2.39 -0.12; Ir 2.69 3.13 -2.43; Ir 4.07 0.80 -2.43; Ir -4.07 0.82 -2.47; Ir 1.35 -3.92 -2.48; Si 3.33 2.98 1.86; Ir -4.14 2.49 -0.36; Ir -2.72 3.16 -2.47; Ir -1.38 -0.77 -4.59; Ir 4.25 -2.35 -0.17; Ir 1.35 -0.77 -4.62; Ir -0.02 1.60 -4.63; Si -4.05 2.20 1.89; N -0.46 -1.89 4.68; N 4.35 -2.02 1.90; N -4.87 0.54 1.90; N -4.47 -2.24 1.90; Ir 2.62 4.67 -0.28; N 2.32 4.49 1.86; Ir -5.39 0.09 -0.19; N 2.02 1.67 4.73; Ir -2.69 -4.69 -0.11; Ir -2.75 4.71 -0.32; Ir 5.49 0.03 -0.20; Ir 2.86 -4.71 -0.44; N -0.23 -4.42 3.30; Ir -0.02 -3.13 -4.65; Ir 2.70 1.58 -4.66; Ir -2.72 1.60 -4.66; N -2.28 2.06 4.72; Si 2.77 -1.67 4.66; Si 2.90 -4.73 1.83; Si 0.28 -3.51 4.68; N 2.06 -3.32 4.60; Si -3.73 -0.82 4.72; Ir -5.41 -1.53 -2.40; Ir -4.09 -3.93 -2.29; N 4.17 2.99 3.34; N -0.22 0.61 6.11; Ir 1.33 5.51 -2.42; Ir 5.45 -1.53 -2.43; Ir 4.14 -3.85 -2.47; Ir 2.70 -3.11 -4.62; Ir -1.37 5.51 -2.47; Ir -2.74 -3.12 -4.60; Ir 1.34 3.95 -4.60; Ir 4.08 -0.76 -4.64; Ir -4.09 -0.78 -4.64; Ir -1.34 3.95 -4.64; Si -0.95 -1.01 6.11; Si 1.54 0.79 6.14; Si 0.27 4.36 4.66; N -4.57 3.08 3.30; Si 3.10 3.08 4.72; N -2.24 -5.80 1.76; N 2.29 -0.82 6.11; Si -1.26 2.06 6.12; Si -4.05 2.22 4.72; Si 5.50 -1.92 3.17; N -4.78 0.60 4.69; Si -1.25 -5.82 3.21; N 4.53 -1.89 4.66; N -2.72 -0.84 6.15; Ir -0.03 0.01 -6.78; N 2.05 4.52 4.64; Ir -5.51 3.20 -2.42; Si -6.69 0.43 1.84; N -4.73 -2.28 4.67; N 4.09 -4.78 3.14; N -0.24 3.52 6.11; Ir 6.83 -2.34 -0.29; Ir 5.50 -4.72 -0.27; Ir -6.80 0.83 -2.40; N 6.48 -0.46 3.27; Ir -5.41 4.88 -0.02; Ir -6.85 2.48 -0.11; Ir -4.09 5.49 -2.49; Ir 4.07 3.94 -4.60; Ir -1.36 -5.48 -4.63; Ir 5.42 1.61 -4.62; Ir 1.34 -5.48 -4.66; Ir -4.08 3.93 -4.66; Si 3.11 -4.77 4.63; Ir -1.39 -2.33 -6.82; Ir -5.46 1.61 -4.63; Ir -2.72 0.01 -6.83; Ir 1.31 2.38 -6.84; Ir 2.68 0.01 -6.87; Ir 1.40 -2.36 -6.88; Ir -1.39 2.36 -6.98; N -0.23 -4.36 6.11; N -4.81 5.57 1.88; N -7.07 2.09 1.91; Si -5.29 4.68 3.24; N -0.46 -1.88 7.54; N -2.26 -5.82 4.66; Ir 5.44 -3.10 -4.68; N 6.62 -3.29 3.08; N 4.09 3.08 6.16; N 2.06 1.65 7.58; Si -6.54 0.41 4.69; N -2.26 2.07 7.56; Si 2.77 -1.70 7.53; Si 5.88 -4.88 3.03; Ir 6.81 -3.90 -2.47; N -4.52 3.09 6.15; Ir 6.80 -0.74 -4.61; Ir 4.07 -5.47 -4.66; Ir 4.06 2.35 -6.82; Ir -4.07 2.36 -6.82; Ir 4.03 -2.36 -6.87; Ir 0.00 -4.70 -6.86; Si 0.29 -3.51 7.54; Ir -0.03 4.75 -6.84; Ir -4.08 -2.30 -6.98; Si 5.53 -1.89 6.09; N 2.05 -3.32 7.50; Si -3.71 -0.84 7.59; Si -1.26 -5.81 6.11; N 6.50 -5.44 1.35; N -4.73 5.56 4.67; Ir -2.71 -4.68 -6.81; Ir 2.71 4.74 -6.79; Ir -5.44 0.03 -6.81; Ir 2.71 -4.64 -6.87; Si 0.28 4.35 7.56; Ir 5.44 0.04 -6.83; N 4.10 -4.79 6.06; Ir -2.71 4.72 -6.84; Si 3.10 3.10 7.60; Si -7.67 2.92 3.27; N -7.22 2.03 4.72; Si -4.03 2.22 7.59; N -7.03 4.53 3.23; N -4.75 0.60 7.61; N 4.55 -1.87 7.53; N 6.56 -0.45 6.14; N -0.21 0.61 9.03; Ir 0.01 -1.59 -8.92; Ir -8.16 3.19 -2.35; N 2.05 4.53 7.59; Ir -6.81 5.50 -2.38; Si -0.94 -1.01 8.97; Ir 1.23 0.83 -9.03; Ir -6.83 3.94 -4.66; Si 1.57 0.79 9.01; N -4.74 -2.29 7.54; N 2.28 -0.83 8.97; Si -1.26 2.05 8.99; Si -5.25 4.71 6.11; Ir 8.12 -4.74 0.06; Ir -1.51 0.87 -9.24; Si 3.10 -4.76 7.51; N -2.72 -0.85 9.03; Ir -8.21 4.78 -0.12; Si 8.40 -3.12 3.17; N 6.58 -3.32 6.06; N -0.21 3.48 9.00; Ir 0.02 3.28 -9.09; Ir -2.64 -1.54 -9.17; Ir 2.71 -1.53 -9.18; N 6.34 -5.79 4.53; Si 5.87 -4.94 6.03; N -2.26 -5.79 7.55; Ir 6.79 -5.46 -4.65; Ir 2.69 3.18 -8.95; Ir -4.08 0.80 -8.98; Ir 8.17 -3.12 -4.63; Ir -5.43 4.70 -6.81; Ir 6.82 -2.29 -6.81; Ir 4.02 0.83 -9.03; Ir 5.44 -4.66 -6.87; Ir -1.37 -3.95 -9.03; N -0.22 -4.37 8.97; Si -6.52 0.41 7.58; Ir -6.78 2.36 -6.97; Ir 1.33 -3.91 -9.17; Ir -2.78 3.24 -9.16; Si -7.73 2.90 6.13; N -7.01 4.53 6.12; N 4.10 3.10 9.02; N -4.73 5.56 7.54; Ir 5.38 -1.54 -8.93; N -0.44 -1.92 10.36; N -4.51 3.09 9.03; Ir 1.38 5.53 -8.97; N -7.26 2.03 7.57; Ir -1.33 5.55 -9.04; Ir -4.00 -3.99 -9.09; Si 5.55 -1.88 8.96; Ir -5.32 -1.46 -9.22; N 9.10 -4.74 3.27; Si -1.27 -5.79 8.99; Ir 4.08 -3.91 -9.18; N 2.17 1.63 10.45; Si 8.35 -3.14 6.09; N -2.31 1.96 10.40; Si -5.24 -3.14 8.97; Si 2.78 -1.75 10.38; N 4.10 -4.77 8.94; Si 0.33 -3.48 10.38; N 2.06 -3.33 10.35; Si -0.21 -0.91 -11.08; Ir -5.43 3.01 -9.23; Si -3.70 -0.80 10.50; N 6.58 -0.43 9.02; N 0.63 0.70 -11.14; N -1.95 -0.61 -11.02; Si 9.59 -5.58 1.83; Ir -9.54 5.52 -2.39; Ir -4.06 5.56 -8.93; Si -0.58 2.06 -11.14; Si 0.28 4.28 10.50; Si 2.43 0.88 -11.07; Si -5.25 4.70 8.97; N 6.35 -5.81 7.50; Si 3.15 3.12 10.52; Ir -6.84 0.72 -9.14; N 4.52 -1.87 10.35; Si -4.05 2.21 10.50; N 2.92 -0.76 -11.10; Ir 8.17 -4.65 -6.85; N -4.75 0.60 10.60; Ir -8.15 4.70 -6.85; N 6.59 -3.33 9.00; N -4.79 -2.18 10.39; N 2.05 4.53 10.58; N 0.36 3.47 -11.16; Si 5.86 -4.96 8.95; Si 3.06 -4.74 10.37; N 0.58 -4.12 -11.11; Ir 9.52 -5.47 -4.59; N 9.08 -4.76 6.12; Ir 6.88 -3.81 -9.04; Si 9.58 -5.63 4.69; N -2.30 -5.69 10.43; N -3.92 3.36 -11.02; Si -7.74 2.90 8.99; N -7.02 4.53 9.02; Si -0.61 -5.36 -11.08; Si -6.49 0.40 10.50; Si -4.75 -2.84 -11.14; Ir -6.77 5.40 -9.03; N 4.99 3.33 -11.14; N -4.71 5.59 10.35; Ir -8.28 3.13 -9.08; Si 6.09 -1.68 -11.09; N -7.14 2.04 10.40; N 4.66 -4.49 -11.11; Si -4.53 5.02 -11.09; N 7.21 -0.32 -11.02; Si 9.56 -5.62 7.57; Si -6.91 3.22 -11.13; N 6.29 -5.89 10.40; N 7.07 -3.20 -11.15; N 9.06 -4.76 9.00; Si 6.34 -4.85 -11.11; N -6.35 4.94 -11.14; Ir -9.54 5.49 -8.96; Si 9.52 -5.58 10.51; N 9.59 -4.37 -11.15"}, "run_times": ["relaxations with the learned potential PET-MAD, which propose the guest's sites, 3 runs (108 to 293 atoms): 146 to 573 s each on 16 vCPUs (AMD EPYC, Intel Xeon).", "r²SCAN relaxation, 4 runs (108 to 109 atoms): 135 to 629 s each on 8 vCPUs (AMD EPYC, Intel Xeon).", "r²SCAN single point, with a search for lower electronic states, in the DFT code (108 atoms): 302 s on 16 vCPUs (AMD EPYC).", "r²SCAN single point, with a search for lower electronic states, in the DFT code, 3 runs (108 to 293 atoms): 38 to 166 s each on one H200.", "PBEsol stresses of the perfect crystal, for its lattice, in the DFT code (1 atoms): 5 s on 16 vCPUs (AMD EPYC).", "PBEsol single point, with a search for lower electronic states, in the DFT code (108 atoms): 130 s on 16 vCPUs (Intel Xeon).", "PBEsol single point, with a search for lower electronic states, in the DFT code, 3 runs (108 to 293 atoms): 21 to 77 s each on one H200.", "RPBE stresses of the perfect crystal, for its lattice, in the DFT code (1 atoms): 5 s on 16 vCPUs (AMD EPYC).", "RPBE single point, with a search for lower electronic states, in the DFT code (108 atoms): 178 s on 16 vCPUs (AMD EPYC).", "RPBE single point, with a search for lower electronic states, in the DFT code, 3 runs (108 to 293 atoms): 22 to 73 s each on one H200.", "r²SCAN relaxation, 2 runs (293 atoms): 17 to 26 s each on one H200.", "r²SCAN relaxation, 8 runs (293 atoms): 324 to 1,004 s each on 16 vCPUs (AMD EPYC, Intel Xeon).", "r²SCAN single point, with a search for lower electronic states, in the DFT code, 7 runs (293 atoms): 1,353 to 1,619 s each on 32 vCPUs (AMD EPYC).", "PBEsol single point, with a search for lower electronic states, in the DFT code, 4 runs (293 to 294 atoms): 45 to 74 s each on one H100.", "RPBE single point, with a search for lower electronic states, in the DFT code, 4 runs (293 to 294 atoms): 49 to 76 s each on one H100.", "r²SCAN relaxation, 4 runs (293 to 294 atoms): 361 to 476 s each on 32 vCPUs (Intel Xeon 6975P-C).", "r²SCAN relaxation, 3 runs (293 to 294 atoms): 27 to 33 s each on one H100.", "r²SCAN single point, with a search for lower electronic states, in the DFT code, 4 runs (293 to 294 atoms): 161 to 220 s each on one H100."]}